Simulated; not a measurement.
{"formula": "Te2Se", "space_group": "P6_3mc", "property": "point defect", "of": {"defect": "F on Se's site"}, "method": {"name": "DD-RSH-CAM supercell at one k-point, with the atoms held where r²SCAN+rVV10 left them after a search in PBEsol, and corrected for its size", "program": "VASP 6.6.1, with our DFT code for the band gap and the permittivities, and pydefect 0.10.1 for the correction", "known_error": "Seventeen donors' levels were 0.19 eV from measured ones on average, but the six deeper than 0.1 eV were 0.4 off and the worst 1.7."}, "notes": ["Charges from +1 to −1 were calculated, in a supercell of 48 atoms whose images lie 10.8 Å apart. There, at one mean-value k-point, away from Γ, VASP relaxed eleven defect structures with PBEsol, and then, with r²SCAN+rVV10, the best at each charge that the defect held. A relaxation stops, often at its first step in the second functional, once it is predicted to gain under 4 meV more in the first or 8 meV in the second, and that gain is counted. One that runs out of steps may have up to 50 meV left. The size correction (after Kumagai and Oba) uses a static permittivity of 18 to 194 by axis.", "Only the nearest neighbours are listed, so longer bonds may be left out.", "A shallow level's depth isn't the hybrid's own, since the model takes its mass and permittivity from the study in r²SCAN.", "The remaining notes are on the crystal's structure and ground state.", "Without spin–orbit coupling, a narrow gap in r²SCAN+rVV10 of a compound of Sb, Te, Hg or Tl can be too wide as well as too narrow.", "With spin–orbit coupling a gap in r²SCAN+rVV10 is usually too narrow, so it needn't be nearer the real one than the gap without."], "values": {"host_band_gap_eV": 0.7, "stable_charges": [1, 0], "transition_levels": [{"charges": "+1/0", "above_valence_band_eV": 0.7, "below_conduction_band_eV": 0.0, "kind": "shallow donor"}]}, "structure": {"cell": {"a": 4.07, "c": 12.738}, "sites": [["Te", "2a", 0, 0, 0], ["Te", "2b", "1/3", "2/3", 0.1472], ["Se", "2b", "1/3", "2/3", 0.7738]], "relaxed_in": "r²SCAN+rVV10", "starting_structure": "a calculated one from the Open Quantum Materials Database"}, "ground_state": {"method": "r²SCAN+rVV10", "program": "our DFT code", "energy_above_hull_meV_per_atom": 56, "magnetic_order": "none"}, "notes_on_the_results": {"notes": ["VASP then ran DD-RSH-CAM on three of the defect's structures and on the perfect cell, with the atoms held. Those are the states that were stable in r²SCAN or might become so, and the hybrid hasn't tested any other charge. The valence-band top is the perfect cell's highest level, moved by r²SCAN's step from its k-point to the true top, and the gap of 0.7 eV is DD-RSH-CAM's by our DFT code. These values leave out spin–orbit coupling, which narrows the ground state's gap by 0.31 eV. DD-RSH-CAM's share of exact exchange falls from 100% at short range to 4% at long range, which is the inverse of the crystal's electronic permittivity, and is half way between at 0.4 Å.", "As the Fermi level rises through the gap, the defect's charge goes from +1 to 0. (+1/0) is shallow: no deeper state of its electron was found, and a hydrogen-like model with a calculated band mass of 0.17 free-electron masses binds it by under 0.01 eV. No negative state was found to be stable in the gap (though the crossing (+1/−1) lies only 0.11 eV inside the conduction band).", "Counting from the valence-band top, the study from r²SCAN+rVV10's energies, in HSE06's gap of 0.8 eV, has (+1/−1) at 0.77 eV. That puts (+1/−1) 0.03 eV below HSE06's conduction-band bottom.", "At a charge of +1, it has 3 Te at 2.52 Å, where Se had 3 Te at 2.85 Å, and lies 0.8 Å off the site.", "The remaining notes are on the crystal's structure and ground state.", "The crystal's relaxation began in space group Cmc2_1 with 6 atoms in the primitive cell, and ended within 0.03 Å of the higher symmetry of space group P6_3mc.", "The crystal lies 56 meV per atom above another structure of this formula, one from our own calculations in space group C2, whose strongest bonds, judged by their lengths, form chains."]}, "run_times": {"this_property": ["Our DFT code, r²SCAN DFPT permittivity and Born charges with their ground state (6 atoms, 243 k-points, 784-point k-mesh for the density and further k-points of its own for the field's response): 88 s on 16 vCPUs (AMD EPYC).", "Our DFT code, RPA@r²SCAN dielectric matrix at one q-point with its ground state (6 atoms, 4 k-points, 762 empty bands, 150 eV screening cutoff): 14 s on 16 vCPUs (AMD EPYC).", "Our DFT code, DD-RSH-CAM single point (6 atoms, 96 k-points): 50 s on 16 vCPUs (AMD EPYC).", "Our DFT code, DD-RSH-CAM's screened stand-in single point with band energies (6 atoms, 96 k-points, bands at 9 k-points): 2.8 min on 16 vCPUs (Intel Xeon).", "Our DFT code, r²SCAN single point, 2 runs (6 atoms): 11 s (48 k-points) and 18 s (243 k-points) on 4 vCPUs (AMD EPYC).", "Our DFT code, r²SCAN single point with band energies, 4 runs (6 atoms, 128 k-points): from 14 s (bands at 10 k-points) to 35 s (bands at 147 k-points) on 4 vCPUs (AMD EPYC), summing to 93 s.", "Our DFT code, HSE06 single point with band energies (6 atoms, 96 k-points, bands at 9 k-points): 2.6 min on 16 vCPUs (AMD EPYC).", "Our DFT code, r²SCAN single point with band energies (6 atoms, 96 k-points, bands at 4 k-points): 12 s on 4 vCPUs (AMD EPYC).", "Our DFT code, r²SCAN DFPT Γ-point phonons, permittivity and Born charges with their ground state (6 atoms, 243 k-points, 784-point k-mesh for the density and further k-points of its own for the field's response): 1.7 min on 16 vCPUs (AMD EPYC).", "pydefect, finite-size charge corrections, 18 runs: 2 to 3 s each on 4 vCPUs (AMD EPYC), summing to 50 s.", "Its runs, timed or not, include those on the perfect crystal, and the semilocal search for the defect's structures."]}}